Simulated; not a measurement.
{"formula": "SrNiRh2Ga4", "space_group": "R-3m", "property": "plasma frequency and Fermi velocity", "method": {"name": "r²SCAN", "program": "The DFT code and BoltzTraP2 26.3.1", "known_error": "In our tests on 28 metals, its plasma frequencies missed the measured ones by 13% in the median and were mostly too high, most of all in the magnets Fe and FeSn, at 1.7 and 2.6 times the measured."}, "notes": ["BoltzTraP2 interpolated the bands from 512 irreducible k-points. The sums over the Fermi surface are at 300 K, without spin–orbit coupling. The plasma frequency is Drude's, unscreened. All electrons are taken to have one mean free path λ, which isn't calculated. Correlations that make electrons heavier are left out."], "values": {"plasma_frequency_eV": 4.34, "rms_fermi_velocity_1e5_m_per_s": 5.51, "resistivity_times_mean_free_path_1e-16_ohm_m2": 16.9, "lowest_plasma_frequency_eV": 1.64, "highest_plasma_frequency_eV": 5.19, "resistivity_times_mean_free_path_along_best_axis_1e-16_ohm_m2": 12.4, "resistivity_times_mean_free_path_along_worst_axis_1e-16_ohm_m2": 63.2}, "structure": {"cell": {"a": 4.175, "c": 27.731}, "sites": [["Sr", "3a", 0, 0, 0], ["Ni", "3b", 0, 0, 0.5], ["Rh", "6c", 0, 0, 0.2259], ["Ga", "6c", 0, 0, 0.1347], ["Ga", "6c", 0, 0, 0.4096]], "relaxed_in": "r²SCAN", "starting_structure": "a calculated one from the Alexandria database"}, "ground_state": {"method": "r²SCAN", "program": "dft", "energy_above_hull_meV_per_atom": 72, "magnetic_order": "none"}, "notes_on_the_results": {"notes": ["The plasma frequency is 5.19 eV in the ab plane and 1.64 along c, with a root mean square of 4.34. On their own k-mesh, these sums have 0.41 states per eV and atom at the Fermi level.", "The resistivity times λ is 12.4 × 10⁻¹⁶ Ω m² in the ab plane and 63.2 along c, with a harmonic mean of 16.9."]}, "run_times": {"this_property": ["r²SCAN single point with band energies (8 atoms, 392 k-points, bands at 72 k-points): 17 s on 4 vCPUs (AMD EPYC).", "r²SCAN single point with band energies, 4 runs (8 atoms, 392 k-points): from 10 s (bands at 169 k-points) to 15 s (bands at 320 k-points) on 16 vCPUs (AMD EPYC), summing to 54 s.", "BoltzTraP2, band interpolation and Boltzmann transport, 3 runs (8 atoms, 5 bands): from 5 s (169 irreducible k-points) to 9 s (72 irreducible k-points) on 4 vCPUs (AMD EPYC), summing to 22 s.", "Together these used 17 vCPU-minutes."]}}